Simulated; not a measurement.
{"formula": "MgAl2S4", "space_group": "Pnma", "property": "orbital make-up of the electronic states", "method": {"name": "r²SCAN, with Löwdin's projections of the states", "program": "our DFT code", "known_error": "In our tests on 61 crystals, our DFT code and VASP agreed within 0.05 eV on a centre and 1 point on a share nine times in ten, but another choice of orbitals often changes a share by 10 to 60% of itself, and typically moves a centre by 0.1 eV, or by 0.3 for an early metal's d and 0.7 for a metal's p."}, "notes": ["Our DFT code projects the states on free atoms' orbitals, made orthogonal by Löwdin's method, and our own script averages over energy, so counts and shares are approximate.", "A shell's centre is the mean energy of the middle 80% of its filled states, over all its element's atoms, and its marks are the means around their 10% and 90% points. Its count includes its share of the bonds, so a formally empty shell has one too.", "Energies are from the valence-band top, and states are counted down to −17 eV. A shell may have gaps between its marks, so its centre is a mean and needn't be a level. Weight in a distant band can pull a mark far out, and the centre too.", "The shares of the highest filled and the lowest empty state are means over any states that are degenerate with them. Those within 0.3 eV can differ, since a flatter band nearby can outweigh that state.", "The remaining notes are on the crystal's structure and ground state.", "The gap in r²SCAN is typically 20 to 30% too narrow, by our tests."], "caution": "Some of these results are doubtful; see the notes after them.", "structure": {"cell": {"a": 12.549, "b": 7.232, "c": 5.926}, "sites": [["Mg", "4c", 0.2344, 0.25, 0.4975], ["Al", "4a", 0, 0, 0], ["Al", "4c", 0.4147, 0.25, 0.9099], ["S", "4c", 0.0738, 0.25, 0.7711], ["S", "4c", 0.4159, 0.25, 0.2866], ["S", "8d", 0.1581, 0.5047, 0.2393]], "relaxed_in": "r²SCAN", "starting_structure": "a measured one from the Crystallography Open Database"}, "values": {"filled_shells": {"Al 3p": {"electrons_per_atom": 1.6, "centre_eV": null, "lower_mark_eV": null, "upper_mark_eV": -1.4}, "S 3p": {"electrons_per_atom": 4.9, "centre_eV": -2.05, "lower_mark_eV": -4.7, "upper_mark_eV": -0.4}}, "shares_within_0.3_eV_of_the_valence_band_top_percent": {"S 3p": 96, "Al 3p": 2, "the rest": 3}, "shares_within_0.3_eV_of_the_conduction_band_bottom_percent": {"S 3p": 21, "Al 3p": 20, "the rest": 59}, "shares_of_the_highest_filled_state_percent": {"S 3p": 96, "Al 3p": 2, "the rest": 3}, "shares_of_the_lowest_empty_state_percent": {"Al 3p": 21, "S 3p": 20, "the rest": 60}}, "ground_state": {"method": "r²SCAN", "program": "our DFT code", "energy_above_hull_meV_per_atom": 0, "magnetic_order": "none"}, "notes_on_the_results": {"notes": ["Part of Al 3p lies far down, among the s bands, which pull its lower mark down to −12.6 eV, and can pull its centre too, which comes out at −6.35 eV, so neither is given as a value.", "The rest of the states lies in shells that aren't named, such as most elements' outer s, or in no orbital, as between the atoms. At the conduction-band bottom it is so large that the named shells are a poor description. Most metals' empty p shells aren't projected on, so their neighbours' counts and shares take in part of that weight.", "The remaining notes are on the crystal's structure and ground state.", "Only estimates put some other structures of this formula higher, so one may still be lower. They rest on stored DFT results in ABINIT's r²SCAN, shifted by a fit to the scale of our DFT code's r²SCAN. Only the shift depends on structures that a learned potential relaxed."]}, "run_times": {"this_property": ["Our DFT code, r²SCAN single point with density of states (28 atoms, 60 k-points, 400-point k-mesh for the density of states): 21 s on 16 vCPUs (AMD EPYC)."]}}